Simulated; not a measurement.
{"formula": "Sr6SnO8", "space_group": "Fm-3m", "property": "point defect", "of": {"defect": "Sb on Sn's site"}, "method": {"name": "r²SCAN supercell at one k-point, searched from several starting structures in PBEsol, relaxed in VASP, given its energies by single points in our DFT code, corrected for its size, and set against HSE06's band edges", "program": "VASP 6.6.1 for the supercells' structures, with our DFT code for their energies, our DFT code for the band edges and the permittivity, and pydefect 0.10.1 for the correction", "known_error": "Twenty donors' levels were 0.15 eV from measured ones on average, but the seven deeper than 0.1 eV were 0.4 off and the worst 1.4; formation energies were 0.5 eV off for Schottky and Frenkel pairs, nearly all in halides, and a like calculation of neutral oxygen vacancies was 0.8 eV off. All those tests but the oxygen vacancies' had VASP's energies for the supercells, and not our DFT code's. The cells weren't relaxed again in our DFT code, which would usually change the energies only slightly."}, "notes": ["Charges from +1 to −1 were calculated, in a supercell of 60 atoms whose images lie 10.1 Å apart. There, at one mean-value k-point, away from Γ, VASP relaxed ten defect structures with PBEsol, and then, with r²SCAN, the best at each charge that the defect held. A relaxation stops, often at its first step in the second functional, once it is predicted to gain under 4 meV more in the first or 8 meV in the second, and that gain is counted. One that runs out of steps may have up to 50 meV left. The size correction (after Kumagai and Oba) uses a static permittivity of 12.1.", "The remaining notes are on the crystal's structure and ground state.", "The gap in r²SCAN is typically 20 to 30% too narrow, by our tests."], "caution": "Some of these results are doubtful; see the notes after them.", "values": {"host_band_gap_eV": 3.97, "stable_charges": [1, 0], "further_charges_may_be_stable": true, "transition_levels": [{"charges": "+1/0", "above_valence_band_eV": null, "below_conduction_band_eV": null}], "formation_energy_with_fermi_level_at_valence_band_top_eV": {"+1": -3.09, "0": null, "-1": 4.47}, "formation_energy_with_fermi_level_in_mid_gap_eV": -1.11, "growth_for_these_energies": {"favours_the_defect": "most", "chemical_potentials_from_elements_at_0_K_eV": {"Sb": -0.08, "Sn": -0.76}, "in_equilibrium_with": ["the phases into which the crystal would decompose, in its place", "solid Sr₂SnO₄ from the Materials Project", "solid Sr₂Sb₂O₅ (structure by analogy)", "solid Sr₆Sb₂O₁₁ (structure by analogy)"]}, "unpaired_electrons": {"+1": 0, "0": 1}}, "structure": {"cell": {"a": 10.135}, "sites": [["Sr", "24d", 0, 0.25, 0.25], ["Sn", "4a", 0, 0, 0], ["O", "8c", 0.25, 0.25, 0.25], ["O", "24e", 0.2105, 0, 0]], "relaxed_in": "r²SCAN", "starting_structure": "a calculated one, made by putting other elements into a structure from the Materials Project or the Crystallography Open Database and relaxing it with the learned potential PET-OMat"}, "ground_state": {"method": "r²SCAN", "program": "our DFT code", "energy_above_hull_meV_per_atom": 31, "magnetic_order": "none"}, "notes_on_the_results": {"notes": ["Aligned by the mean electrostatic potential, HSE06's valence-band top lies 0.79 eV below r²SCAN's, and its conduction-band bottom 0.28 eV above r²SCAN's, whose gap is 2.90 eV with the supercell's settings. These values leave out spin–orbit coupling, which hardly changes the ground state's gap. Unless it is said below, a deep level stays put while those edges move, so its depth changes by that edge's shift.", "The formation energies and levels are from single points in our DFT code with r²SCAN, at the same k-point, on the structures that VASP relaxed: the perfect cell's and the defect's at charges of +1, 0 and −1, and also as the trapped electron distorts it. The elements' energies are our DFT code's too, as the chemical potentials are. The structures, the spins, the orbitals that decide which states count and the relaxation that follows a capture are VASP's. So are r²SCAN's own gap and band edges above.", "It isn't known whether the defect can turn negative.", "At a charge of +1, it has 6 O at 2.03 Å, where Sn had 6 O at 2.13 Å. At a charge of 0 the defect has the localised electron. 32% of its orbital is on one Sb, with 55% in all on six O nearby. The Sb's 6 bonds to O, of 2.03 Å, lengthen by 0.13 Å.", "These energies put the crystal 31 meV per atom above its competing phases of other formulas, so it is taken as level with them, which narrows the chemical potentials' range or fixes them.", "The following capture's numbers are only for information, and aren't settled, since the energy of one of its two charges isn't. At a charge of 0 the defect can capture a hole from the valence-band top, which frees 3.56 eV. The atoms then move, by 1.4 amu^½ Å in mass-weighted distance, and give 1.20 eV to phonons, so the emission peaks at 2.36 eV. Of that relaxation, 0.37 eV is the correction for the cell's size, mostly for the ions' polarisation beyond it. The motion and its forces are only those within the cell. By the forces that set off that motion, the phonons' mean energy is 57 meV, and so the Huang–Rhys factor is 21. That makes the band 0.61 eV wide at half its height in the cold, and 0.69 eV at 300 K. The two states' parabolas cross 1.2 eV up, which is the classical barrier to capture without light. Any error in HSE06's gap passes into these energies.", "At a charge of 0 the electron is loosely trapped. In our tests such ones came out up to 1.1 eV deeper than in HSE06, so that charge's energy and levels aren't settled.", "These numbers aren't settled, and are only for information. With the Fermi level at the valence-band top, the formation energy came out at 0.47 eV at a charge of 0. A localised carrier's energy is from an orbital of the distorted cell without it, and moves with its band edge from r²SCAN to HSE06. Counted from the valence-band top, the runs put the level (+1/0) at 3.56 eV.", "O₂ is taken as no richer than at 1000 K and 1 bar, and all else is at 0 K. With the Fermi level less than 3.09 eV above the valence-band top its energy is below zero, so it would form until it had pushed the Fermi level back.", "Only the nearest neighbours are listed, so longer bonds may be left out. HSE06 often makes so wide a gap too narrow, by a few tenths of an eV or, in the widest, by over 2 eV, so levels may lie further from one edge or both than is given, and one just inside the true gap may be missed. The edges' error also passes into the formation energies of charged states, and of those with a shallow or localised carrier."]}, "run_times": {"this_property": ["Our DFT code, r²SCAN single point (15 atoms, 4×4×4 k-mesh): 11 s on 4 vCPUs (Intel Xeon 6975P-C).", "Our DFT code, HSE06 single point (15 atoms, 4×4×4 k-mesh): 19 s on 16 vCPUs (Intel Xeon 6975P-C).", "Our DFT code, r²SCAN single point with band energies (15 atoms, 4×4×4 k-mesh, bands at 4 k-points): 7 s on 4 vCPUs (Intel Xeon Platinum 8488C).", "Our DFT code, r²SCAN DFPT Γ-point phonons, permittivity and Born charges with their ground state (15 atoms, 4×4×4 k-mesh, further k-points of its own for the field's response): 35 s on 16 vCPUs (AMD EPYC).", "pydefect, finite-size charge corrections, 14 runs: 2 to 4 s each on 4 vCPUs, summing to 43 s.", "Our DFT code, r²SCAN single point, 5 runs (60 atoms, 1 k-point): from 19 s to 38 s (spin-polarised) on 4 vCPUs (Intel Xeon), summing to 2.0 min.", "Our DFT code, r²SCAN single point with band energies (15 atoms, 4×4×4 k-mesh, bands at 14 k-points): 24 s on 4 vCPUs (Intel Xeon).", "Its runs, timed or not, include those on the perfect crystal, and any on an element, but not those behind its hull of competing phases."]}}